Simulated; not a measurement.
{"formula": "Mg2SiO4", "space_group": "P-3m1", "property": "Seebeck coefficient against doping and temperature", "of": {"carriers": "electrons"}, "method": {"name": "Boltzmann equation at a constant relaxation time, on r²SCAN's bands with spin–orbit coupling", "program": "The DFT code and BoltzTraP2 26.3.1"}, "notes": ["BoltzTraP2 interpolated the bands from 72 k-points that symmetry leaves distinct, and misses further points near the edges by about 1 meV.", "Each mass is that of one parabolic band with as many electrons and the same conductivity or Seebeck coefficient.", "The values without an axis are for grains of all orientations side by side.", "While one sign of carrier conducts, the coefficient depends on how the relaxation time changes with energy, and not on its length. The second set of values has scattering in proportion to the density of states, which in doped crystals missed measurements by more, nearly always falling short, and sometimes had the wrong sign.", "The highest power factor is sought among the dopings of 10¹⁷ to 10²¹ per cm³ that give the coefficient the carriers' own sign, and leave the Fermi level within 0.5 eV of the gap.", "Doping only moves the Fermi level in the static crystal's bands, which is crude at 10²¹ per cm³. Phonon drag and polarons are left out, and whether the crystal can be so doped or so heated isn't calculated.", "The remaining notes are on the crystal's structure and ground state.", "A real form can lie above another if it is made at high pressure or temperature. DFT can also misrank two forms, as r²SCAN puts rutile above anatase, and hcp Co above bcc.", "The gap in r²SCAN is typically 20 to 30% too narrow, by our tests."], "caution": "Some of these results are doubtful; see the notes after them.", "structure": {"cell": {"a": 5.939, "c": 4.777}, "sites": [["Mg", "1a", 0, 0, 0], ["Mg", "3f", 0.5, 0, 0.5], ["Si", "2d", "1/3", "2/3", 0.073], ["O", "2d", "1/3", "2/3", 0.735], ["O", "6i", 0.1884, 0.8116, 0.2232]], "relaxed_in": "r²SCAN", "starting_structure": "a calculated one from the Materials Project"}, "values": {"net_doping_per_cm3": [1e+18, 1e+19, 1e+20, 1e+21], "seebeck_coefficient_microvolt_per_K": {"300 K": [-383, -194, -59, null], "600 K": [-472, -278, -110, null], "900 K": [-526, -330, -150, null]}, "seebeck_coefficient_with_scattering_by_density_of_states_microvolt_per_K": {"300 K": [-334, -153, -37, null], "600 K": [-424, -232, -75, null], "900 K": [-477, -281, -109, null]}, "seebeck_coefficient_by_axis_microvolt_per_K": {"a": {"300 K": [-383, -194, -58, null], "600 K": [-472, -278, -109, null], "900 K": [-526, -330, -149, null]}, "c": {"300 K": [-382, -194, -59, null], "600 K": [-472, -278, -110, null], "900 K": [-526, -330, -150, null]}}, "conductivity_over_relaxation_time_1e18_per_ohm_m_s": {"300 K": [0.066, 0.66, 6.3, null], "600 K": [0.064, 0.64, 6.2, null], "900 K": [0.063, 0.63, 6.1, null]}, "conductivity_over_relaxation_time_by_axis_1e18_per_ohm_m_s": {"a": {"300 K": [0.066, 0.65, 6.2, null], "600 K": [0.064, 0.64, 6.2, null], "900 K": [0.063, 0.62, 6.1, null]}, "c": {"300 K": [0.066, 0.66, 6.3, null], "600 K": [0.064, 0.64, 6.2, null], "900 K": [0.063, 0.63, 6.1, null]}}, "fermi_level_above_the_conduction_band_bottom_eV": {"300 K": [-0.05, 0.02, 0.18, null], "600 K": [-0.15, -0.03, 0.17, null], "900 K": [-0.28, -0.1, 0.14, null]}, "conductivity_mass_in_electron_masses": {"300 K": [0.43, 0.43, 0.45, null], "600 K": [0.44, 0.44, 0.46, null], "900 K": [0.45, 0.45, 0.46, null]}, "seebeck_mass_in_electron_masses": {"300 K": [0.42, 0.42, 0.43, null], "600 K": [0.42, 0.43, 0.43, null], "900 K": [0.43, 0.43, 0.44, null]}, "highest_power_factor_over_relaxation_time_1e10_W_per_m_K2_s": {"300 K": 2.7, "600 K": 7.5, "900 K": 14}, "doping_at_that_power_factor_per_cm3": {"300 K": 2e+19, "600 K": 7e+19, "900 K": 1e+20}, "seebeck_coefficient_at_that_power_factor_microvolt_per_K": {"300 K": -131, "600 K": -130, "900 K": -132}, "gap_of_these_bands_eV": 5.62}, "ground_state": {"method": "r²SCAN", "program": "dft", "energy_above_hull_meV_per_atom": 66, "magnetic_order": "none"}, "notes_on_the_results": {"notes": ["The bands have a gap of 5.62 eV, against a gap of 5.62 eV without spin–orbit coupling.", "Within 0.3 eV of their bottom, the conduction bands have minima at Γ (one valley).", "A null Seebeck coefficient at one doping is where the Fermi level would lie over 0.5 eV beyond the gap, which wasn't calculated.", "The remaining notes are on the crystal's structure and ground state.", "The crystal lies 66 meV per atom above another structure of this formula, a measured one (COD 9014297) in space group Pnma."], "on_the_method": {"known_error": "In our only tests with gaps over 1 eV in r²SCAN, on three oxides and TiCoSb, whose gaps reach 2.2 eV, it fell short of all 14 measured coefficients, typically by a third."}}, "run_times": {"this_property": ["r²SCAN+SOC single point with band energies, 3 runs (14 atoms, 80 k-points): from 4 s (bands at 6 k-points) to 10 s (bands at 39 k-points) on 16 vCPUs (AMD EPYC), summing to 22 s.", "BoltzTraP2, band interpolation and Boltzmann transport (14 atoms, 9 bands, 72 irreducible k-points): 8 s on 4 vCPUs (AMD EPYC).", "BoltzTraP2, band interpolation and search for valleys (14 atoms, 9 bands, 72 irreducible k-points): 3 s on 4 vCPUs (AMD EPYC).", "Together these used 6.6 vCPU-minutes."]}}